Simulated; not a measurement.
{"formula": "ZnMnIn4S8", "space_group": "Cm", "property": "orbital make-up of the electronic states", "method": {"name": "r²SCAN+rVV10, with Löwdin's projections of the states", "program": "our DFT code", "known_error": "In our tests on 61 crystals, our DFT code and VASP agreed within 0.05 eV on a centre and 1 point on a share nine times in ten, but another choice of orbitals often changes a share by 10 to 60% of itself, and typically moves a centre by 0.1 eV, or by 0.3 for an early metal's d and 0.7 for a metal's p."}, "notes": ["Our DFT code projects the states on free atoms' orbitals, made orthogonal by Löwdin's method, and our own script averages over energy, so counts and shares are approximate.", "A shell's centre is the mean energy of the middle 80% of its filled states, over all its element's atoms, and its marks are the means around their 10% and 90% points. Its count includes its share of the bonds, so a formally empty shell has one too.", "In our tests against measurement (in arXiv:1505.05245 and arXiv:2007.11150), r²SCAN put the d states of Zn and Cd 1.6 to 3.2 eV too high.", "Energies are from the valence-band top, and states are counted down to −12 eV, or −17 for Zn 3d, In 5s, In 5p and S 3p. A shell may have gaps between its marks, so its centre is a mean and needn't be a level. Weight in a distant band can pull a mark far out, and the centre too.", "The shares of the highest filled and the lowest empty state are means over any states that are degenerate with them. Those within 0.3 eV can differ, since a flatter band nearby can outweigh that state.", "The rest of the states lies in shells that aren't named, such as most elements' outer s, or in no orbital, as between the atoms. Most metals' empty p shells aren't projected on, so their neighbours' counts and shares take in part of that weight.", "These states are calculated without spin–orbit coupling, which would split In 5p.", "The remaining notes are on the crystal's structure and ground state.", "Without a U, the gap in r²SCAN+rVV10 of a compound with moments on an open d shell can be several times too narrow.", "r²SCAN+rVV10 can choose the wrong magnetic order, or give one to a crystal that really has none."], "structure": {"cell": {"a": 24.998, "b": 3.879, "c": 6.701, "beta": 95.28}, "sites": [["Zn", "2a", 0, 0, 0], ["Mn", "2a", 0.1474, 0, 0.3855], ["In", "2a", 0.3007, 0, 0.7715], ["In", "2a", 0.4986, 0, 0.5113], ["In", "2a", 0.6453, 0, 0.8917], ["In", "2a", 0.7997, 0, 0.2678], ["S", "2a", 0.0945, 0, 0.0434], ["S", "2a", 0.2037, 0, 0.7354], ["S", "2a", 0.344, 0, 0.4513], ["S", "2a", 0.4657, 0, 0.8435], ["S", "2a", 0.5982, 0, 0.5323], ["S", "2a", 0.7033, 0, 0.2445], ["S", "2a", 0.8449, 0, 0.9515], ["S", "2a", 0.9632, 0, 0.3121]], "relaxed_in": "r²SCAN+rVV10", "starting_structure": "a calculated one from the Materials Project"}, "values": {"filled_shells": {"Zn 3d": {"electrons_per_atom": 10.0, "centre_eV": -6.39, "lower_mark_eV": -6.6, "upper_mark_eV": -5.5}, "Mn 3d": {"electrons_per_atom": 5.3, "centre_eV": -2.58, "lower_mark_eV": -4.0, "upper_mark_eV": -0.6}, "In 5s": {"electrons_per_atom": 0.9, "centre_eV": -7.03, "lower_mark_eV": -13.5, "upper_mark_eV": -4.1}, "In 5p": {"electrons_per_atom": 1.5, "centre_eV": null, "lower_mark_eV": null, "upper_mark_eV": -2.3}, "S 3p": {"electrons_per_atom": 4.8, "centre_eV": -3.02, "lower_mark_eV": -5.7, "upper_mark_eV": -1.2}}, "shares_within_0.3_eV_of_the_valence_band_top_percent": {"S 3p": 59, "Mn 3d": 33, "In 5p": 2, "In 5s": 1, "the rest": 4}, "shares_within_0.3_eV_of_the_conduction_band_bottom_percent": {"In 5s": 45, "S 3p": 26, "In 5p": 5, "Mn 3d": 1, "the rest": 23}, "shares_of_the_highest_filled_state_percent": {"S 3p": 62, "Mn 3d": 32, "In 5p": 2, "In 5s": 1, "the rest": 3}, "shares_of_the_lowest_empty_state_percent": {"In 5s": 49, "S 3p": 20, "In 5p": 4, "Mn 3d": 1, "the rest": 26}}, "ground_state": {"method": "r²SCAN+rVV10", "program": "our DFT code", "energy_above_hull_meV_per_atom": 37, "magnetic_order": "antiferromagnetic"}, "notes_on_the_results": {"notes": ["Part of In 5p lies far down, among the s bands, which pull its lower mark down to −13.4 eV, and can pull its centre too, which comes out at −6.53 eV, so neither is given as a value."]}, "run_times": {"this_property": ["Our DFT code, r²SCAN+rVV10 single point with density of states (28 atoms, 60 k-points, 360-point k-mesh for the density of states, spin-polarised): 5.3 min on 16 vCPUs (AMD EPYC)."]}}